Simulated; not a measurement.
{"formula": "SrLa2O4", "space_group": "Pnma", "property": "dielectric response", "method": {"name": "r²SCAN perturbation theory, at 0 K", "program": "dft", "known_error": "In our tests against measurements, in r²SCAN, electronic permittivities of main-group and closed-shell compounds were typically 4% too high (65 crystals), and static ones from 20 to 40 were 16% off (20, mostly measured at room temperature)."}, "notes": ["The indices and the reflectance, at normal incidence, hold well below the gap and above the vibrations, and the polarisability is by Clausius and Mossotti's relation. A single permittivity is a mean over directions, and the single index and the reflectance follow from the mean electronic permittivity. The principal indices are listed lowest first, and the birefringence is their spread.", "Tensors have x along a and y in the plane of a and b, and a Born tensor is that of the atom at its site's listed position, with a row for each direction of the field. An element's sites are numbered in the structure's order.", "The listed frequencies are harmonic, at Γ and transverse, with each degenerate set given once. Stability away from Γ wasn't calculated.", "The remaining notes are on the crystal's structure and ground state.", "The gap in r²SCAN is typically 20 to 30% too narrow, by our tests."], "caution": "Some of these results are doubtful; see the notes after them.", "structure": {"cell": {"a": 10.286, "b": 3.671, "c": 12.36}, "sites": [["Sr", "4c", 0.2572, 0.25, 0.1451], ["La", "4c", 0.063, 0.25, 0.8801], ["La", "4c", 0.1008, 0.25, 0.3923], ["O", "4c", 0.0173, 0.25, 0.2111], ["O", "4c", 0.0615, 0.25, 0.5855], ["O", "4c", 0.2722, 0.25, 0.805], ["O", "4c", 0.3513, 0.25, 0.5084]], "relaxed_in": "r²SCAN", "starting_structure": "a calculated one from the Alexandria database"}, "values": {"static_permittivity": 28.8, "electronic_permittivity": 4.17, "ionic_permittivity": 24.7, "refractive_index": 2.04, "principal_refractive_indices": [2.029, 2.03, 2.069], "birefringence": 0.04, "reflectance_below_the_gap": 0.117, "electronic_polarisability_Å3_per_formula_unit": 14.3, "static_permittivity_tensor": [[28.8, 0, 0], [0, 30.4, 0], [0, 0, 27.3]], "electronic_permittivity_tensor": [[4.12, 0, 0], [0, 4.28, 0], [0, 0, 4.12]], "born_charges_e": [{"site": "Sr", "mean": 2.49, "tensor": [[2.55, 0, -0.05], [0, 2.45, 0], [-0.09, 0, 2.47]]}, {"site": "La1", "mean": 4.04, "tensor": [[3.94, 0, -0.12], [0, 4.55, 0], [0.09, 0, 3.63]]}, {"site": "La2", "mean": 4.01, "tensor": [[3.7, 0, -0.26], [0, 4.07, 0], [-0.19, 0, 4.26]]}, {"site": "O1", "mean": -2.76, "tensor": [[-2.14, 0, -0.68], [0, -3.02, 0], [-0.71, 0, -3.1]]}, {"site": "O2", "mean": -2.57, "tensor": [[-2.44, 0, 0.23], [0, -2.75, 0], [0.25, 0, -2.52]]}, {"site": "O3", "mean": -2.66, "tensor": [[-3.05, 0, 0.01], [0, -2.74, 0], [-0.04, 0, -2.2]]}, {"site": "O4", "mean": -2.56, "tensor": [[-2.56, 0, -0.13], [0, -2.56, 0], [-0.1, 0, -2.54]]}], "infrared_active_frequencies_cm-1": [60, 63, 64, 85, 87, 94, 118, 127, 138, 146, 156, 170, 184, 188, 194, 207, 209, 216, 232, 245, 256, 279, 290, 356, 370, 390, 408, 428, 472, 487, 531, 544], "permittivity_that_each_adds": [1.25, 1.22, 1.23, 0.33, 0.47, 0.26, 0.82, 0.09, 1.9, 0.88, 0.3, 0.37, 0.05, 4.57, 0.61, 2.23, 2.97, 0.41, 3.51, 0.07, 0.09, 0.01, 0.1, 0.44, 0.08, 0.31, 0.01, 0.0, 0.01, 0.04, 0.0, 0.02], "other_optical_frequencies_cm-1": [51, 54, 56, 63, 71, 76, 76, 78, 86, 89, 100, 103, 110, 111, 127, 139, 141, 143, 158, 174, 179, 187, 191, 203, 204, 209, 210, 220, 228, 230, 231, 249, 261, 269, 280, 282, 303, 320, 350, 353, 363, 389, 389, 389, 402, 428, 502, 548, 559], "highest_polar_longitudinal_frequency_cm-1": 568}, "ground_state": {"method": "r²SCAN", "program": "dft", "energy_above_hull_meV_per_atom": 43, "magnetic_order": "none"}, "notes_on_the_results": {"notes": ["The k-mesh may be coarse for the vibrations. It wasn't refined further, since a small error in their forces would change the static permittivity by under 4%.", "Of the 24.7 that the ions add to the mean permittivity, 4.57 comes from the vibration at 188 cm⁻¹ (kinetic energy 89% O and 11% La), 3.51 from that at 232 cm⁻¹ (71% O and 26% La) and 2.97 from that at 209 cm⁻¹ (67% O and 27% La). The lowest vibration that adds 0.1 or more is at 60 cm⁻¹ (77% La and 23% O), and adds 1.25. The polar vibrations' mean frequency, weighted by what each adds and taken over inverse squares, is 121 cm⁻¹.", "The lowest optical vibration's kinetic energy is 85% Sr and 13% La, and the highest one's 94% O.", "The structure's symmetry forbids piezoelectricity.", "The remaining notes are on the crystal's structure and ground state.", "Learned potentials relaxed some other structures of this formula and put them higher, and DFT didn't calculate them, so one may still be lower."]}, "run_times": {"this_property": ["r²SCAN DFPT Γ-point phonons, permittivity and Born charges with their ground state (28 atoms, 20 k-points, further k-points of its own for the field's response): 1.8 min on 16 vCPUs (AMD EPYC)."]}}